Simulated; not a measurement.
{"formula": "Ta2Co3Ir3", "space_group": "Pmmm", "property": "Bader charges", "method": {"name": "r²SCAN, with Bader's analysis of the density", "program": "our DFT code", "known_error": "In our tests on over 100 crystals, our DFT code's and VASP's mean charges of an element differed by 0.01 e in the median, and by about 0.3 e at most, in perchlorates, where our DFT code's match a calculation with all the electrons."}, "notes": ["Sites are numbered by element in the order of the structure's list, and are given only where an element's atoms differ by 0.05 e or more.", "A Bader charge is not an oxidation state: in a salt it's usually smaller, and in an alloy it also counts how the atoms share the space.", "Our own script averages the atoms' charges, and gives any maximum of the density on a bond between two like atoms of a non-metal or metalloid to those atoms.", "Electrons between the atoms, as in an electride, count as an atom's unless the density has a maximum there.", "The values leave out spin–orbit coupling.", "The remaining notes are on the crystal's structure and ground state.", "r²SCAN puts the magnetic metals Cr, Fe and Co too low in energy beside many of their compounds, so one that has been made can seem unstable, most of all where that element is among its competing phases.", "r²SCAN can give a metal moments that are too large, or that the real one lacks, and can choose the wrong order."], "structure": {"cell": {"a": 3.807, "b": 3.829, "c": 7.468}, "sites": [["Ta", "2q", 0, 0, 0.244], ["Co", "1b", 0.5, 0, 0], ["Co", "2t", 0.5, 0.5, 0.2467], ["Ir", "1d", 0.5, 0, 0.5], ["Ir", "1e", 0, 0.5, 0], ["Ir", "1g", 0, 0.5, 0.5]], "relaxed_in": "r²SCAN", "starting_structure": "a calculated one from the Alexandria database"}, "values": {"mean_charges_e": {"Ta": 1.56, "Co": -0.04, "Ir": -1.0}, "charges_of_unlike_sites_e": {"Co1": -0.16, "Co2": 0.02, "Ir1": -0.89, "Ir2": -1.27, "Ir3": -0.86}, "mean_basin_volumes_Å3": {"Ta": 11.8, "Co": 11.1, "Ir": 17.3}}, "ground_state": {"method": "r²SCAN", "program": "our DFT code", "energy_above_hull_meV_per_atom": 20, "magnetic_order": "antiferromagnetic"}, "run_times": {"this_property": ["Our DFT code, r²SCAN single point with Bader charges (16 atoms, 400 k-points, spin-polarised): 68 s on 16 vCPUs (AMD EPYC)."]}}